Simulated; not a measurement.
{"formula": "BaMg9Au2", "space_group": "I4_1/amd", "property": "Mössbauer parameters", "of": {"nucleus": "197Au"}, "method": {"name": "r²SCAN", "program": "dft", "known_error": "Those of linear gold(I) were 11 to 38% too small, and those of square-planar gold(III) up to 1.9 mm/s off, most of all where the measured one is near zero."}, "notes": ["Spin–orbit coupling is left out, which can move the gradients at and beside Au. In our tests it moved some heavy elements' by next to nothing, and Bi's in Bi₂Se₃ by over half.", "Where the asymmetry is near 1, the signs and Vzz's axis say little.", "The line was fitted to shifts from −1.47 to +2.45 mm/s, so one outside that range may be further off."], "structure": {"origin_choice": 2, "cell": {"a": 11.986, "c": 7.77}, "sites": [["Ba", "4a", 0, 0.75, 0.125], ["Mg", "4b", 0, 0.25, 0.375], ["Mg", "32i", 0.124, 0.0499, 0.1958], ["Au", "8d", 0, 0, 0.5]], "relaxed_in": "r²SCAN", "starting_structure": "a calculated one from the Alexandria database"}, "values": {"sites": {"Au": {"isomer_shift_mm_per_s": null, "quadrupole_splitting_mm_per_s": 1.03, "Vzz_1e21_V_per_m2": 8.72, "asymmetry": 0.84, "Vzz_axis": "towards a neighbouring Mg"}}}, "ground_state": {"method": "r²SCAN", "program": "dft", "energy_above_hull_meV_per_atom": 0, "magnetic_order": "none"}, "notes_on_the_results": {"notes": ["The parameters are for atoms at rest. Velocities are for the γ ray of 77.3 keV. The splitting has the sign of eQVzz, for the ground level's tabulated quadrupole moment Q of +547 mb (Stone, IAEA, INDC(NDS)-0833, 2021).", "At Au the isomer shift comes out as +4.34 mm/s.", "By Löwdin's projections in the DFT code, Au's d orbitals hold 9.81 electrons, and dxy + dx²−y² − (dxz + dyz)/2 − dz² is −0.01, with z along the axis of Vzz. These counts move charge from anions to cations, so they compare only between sites with like neighbours, and to about 0.03 electron. A positive imbalance makes Vzz more positive, but uneven p orbitals, which aren't counted, often outweigh it.", "The isomer shift is against a source in Pt, from the density at the nucleus by a straight line that is fitted to the measured shifts of 12 sites. It misses those by nearly a fifth of their range, so the shift isn't given as a value."]}, "run_times": {"this_property": ["r²SCAN single point with electric field gradients (24 atoms, 360 k-points): 2.1 min on 4 vCPUs (Intel Xeon).", "r²SCAN single point with electric field gradients on a coarser k-mesh as a check (24 atoms, 180 k-points): 43 s on 4 vCPUs (Intel Xeon).", "r²SCAN single point (24 atoms, 160 k-points): 19 s on 16 vCPUs (Intel Xeon).", "Together these used 16 vCPU-minutes."]}}